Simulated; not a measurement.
{"formula": "Co2NiPtN", "space_group": "P4/mmm", "property": "magnetic moments under pressure", "method": {"name": "r²SCAN, from cells of slightly less and more volume with the shape and atoms relaxed, at 0 K", "program": "dft", "known_error": "In our tests of r²SCAN on three strongly magnetic metals, the net moment's fall with pressure was within 12% of the measured one in two of them, but three times too small in YFe₂, and in 29 crystals whose d ln m/d ln V was 1 or more, another meta-GGA found no magnetic order in half, and typically differed by a factor of two in the rest."}, "notes": ["The values leave out spin–orbit coupling.", "The remaining notes are on the crystal's structure and ground state.", "r²SCAN can give a metal moments that are too large, or that the real one lacks, and can choose the wrong order."], "caution": "Some of these results are doubtful; see the notes after them.", "structure": {"cell": {"a": 3.773, "c": 3.834}, "sites": [["Co", "2e", 0, 0.5, 0.5], ["Ni", "1a", 0, 0, 0], ["Pt", "1c", 0.5, 0.5, 0], ["N", "1b", 0, 0, 0.5]], "relaxed_in": "r²SCAN", "starting_structure": "a calculated one from the Alexandria database"}, "values": {"log_moment_slope_with_log_volume": 0.48, "hydrostatic_bulk_modulus_GPa": 225}, "ground_state": {"method": "r²SCAN", "program": "dft", "energy_above_hull_meV_per_atom": 75, "magnetic_order": "ferromagnetic"}, "notes_on_the_results": {"notes": ["With 0.5% less and more volume (steps of 0.005 in ln V), and the shape and atoms relaxed, in the same magnetic order, the pressure changes by +1.136 and −1.110 GPa, which is a bulk modulus of 225 GPa. Each 1% of volume changes a by 0.34% and c by 0.32%.", "The integral of the spin density's size, which is 1.00 μB per atom, changes by −0.24% when squeezed and by +0.23% when stretched, so d ln m/d ln V is 0.48. The net moment changes by −0.0080 and +0.0075 μB per formula unit.", "The usual steps of 2%, with a looser tolerance on the forces, were set aside, since their pressures changed unevenly and their spin densities changed unevenly. That may be the crystal's own response, in which case these results hold only for small changes of volume, or it may be numerical, as where a run ends in a higher electronic state.", "Its elastic constants didn't settle whether the structure is mechanically stable, and these results are for it with its symmetry kept.", "The three cells that give the values were all relaxed in the DFT code. The run times, inputs and messages also cover those of the larger steps."]}, "run_times": {"this_property": ["r²SCAN relaxation in a fixed cell, 7 runs (5 atoms, 1,458 k-points, spin-polarised, 1 step): 6 to 18 s each on 16 vCPUs, summing to 65 s.", "r²SCAN relaxation in a fixed cell, 3 runs (5 atoms, 1,458 k-points, spin-polarised, 1 step): 33 to 43 s each on 4 vCPUs (Intel Xeon), summing to 1.9 min.", "Together these used 25 vCPU-minutes."]}}